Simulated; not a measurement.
{"formula": "Na3Tl2InO6", "space_group": "C2/m", "property": "relaxed structure and formation energy", "method": {"name": "r²SCAN", "program": "our DFT code", "known_error": "On oxides and halides in our tests, it missed measured formation enthalpies by 0.07 eV per atom and volumes by 1% on average. Its competing phases and elements may have used any of our builds. Put on one zero, their energies agreed within 0.13 meV per atom in nine of ten, but about one magnetic run in fifty ended in another state."}, "notes": ["A learned potential took the relaxation's first steps, and DFT finished it. No distortion of lower symmetry was looked for, except any that an order of spins or orbitals brings, so the crystal may be unstable against one.", "The values with spin–orbit coupling rest on a further run, with no atom moved. All the others leave it out. In our tests on six compounds, our DFT code and VASP differed by 0.01 eV per atom on average in the coupling's effect on the formation energy.", "The hull is built from a list of measured and predicted phases of these elements, in the same method. Most of those were relaxed by a learned potential and then loosely by DFT, which in a few left the potential's cell as it was.", "Without spin–orbit coupling, which lowers free atoms of Tl, Pb, Bi and Po, the cohesive energy is too high.", "A label such as Na1 counts that element's sites, in the structure's order.", "The formation energy is relative to bcc Na, hcp Tl, tetragonal In and O₂ molecules.", "Our list of phases has no other structure of this formula, so none was compared.", "The gap of an oxide of Zn, Cd, In or tetravalent Sn in r²SCAN is often half the real one."], "values": {"formation_energy_eV_per_atom": -1.431, "energy_above_hull_meV_per_atom": 3, "cohesive_energy_eV_per_atom": 3.67, "band_gap_eV": 1.4, "gap_is_direct": false, "least_direct_gap_eV": 1.48, "density_g_per_cm3": 7.28, "volume_Å3_per_atom": 13.08, "magnetic_order": "none", "formation_energy_with_spin_orbit_eV_per_atom": -1.416, "band_gap_with_spin_orbit_eV": 1.37, "least_direct_gap_with_spin_orbit_eV": 1.45, "dimensions_of_bonding": 3, "is_polar": false, "nearest_neighbours_Å": {"In–O": 2.21, "Tl–O": 2.3, "Na–O": 2.42}, "neighbours": {"Na1": "6 O (4 at 2.42 and 2 at 2.51 Å) [NaO₆ octahedron, angles 83 to 97°]", "Na2": "6 O (2 at 2.42, 2 at 2.43 and 2 at 2.50 Å) [NaO₆ octahedron, angles 83 to 95°]", "Tl": "6 O (4 at 2.30 and 2 at 2.31 Å) [TlO₆ octahedron, angles 83 to 95°]", "In": "6 O at 2.21 Å [InO₆ octahedron]", "O1": "1 In at 2.21 Å, 2 Tl at 2.30 Å and 3 Na (2 at 2.43 and 1 at 2.51 Å)", "O2": "1 In at 2.21 Å, 2 Tl at 2.30 and 2.31 Å and 3 Na (2 at 2.42 and 1 at 2.50 Å)"}, "shortest_distances_of_other_pairs_Å": {"Na–Na": 3.32, "Tl–In": 3.32, "Tl–Tl": 3.33, "Na–Tl": 3.34, "Na–In": 3.34}, "lowest_mixture_of_other_formulas": [{"formula": "NaTlO2", "space_group": "R-3m", "share_of_atoms": 0.667, "formation_energy_eV_per_atom": -1.212, "structure_is_from": "the Materials Project"}, {"formula": "NaInO2", "space_group": "R-3m", "share_of_atoms": 0.333, "formation_energy_eV_per_atom": -1.88, "structure_is_from": "the Materials Project"}], "energy_above_that_mixture_meV_per_atom": 3}, "structure": {"cell": {"a": 5.762, "b": 9.973, "c": 5.793, "beta": 109.44}, "sites": [["Na", "2a", 0, 0, 0], ["Na", "4g", 0, 0.3327, 0], ["Tl", "4h", 0, 0.1667, 0.5], ["In", "2d", 0, 0.5, 0.5], ["O", "4i", 0.2524, 0, 0.7205], ["O", "8j", 0.2346, 0.3392, 0.7224]], "relaxed_in": "r²SCAN", "before_relaxation": {"source": "a calculated one from the Alexandria database", "space_group": "C2/m", "cell": {"a": 5.841, "b": 10.107, "c": 5.903, "beta": 109.34}, "sites": [["Na", "2a", 0, 0, 0], ["Na", "4g", 0, 0.3328, 0], ["Tl", "4h", 0, 0.1667, 0.5], ["In", "2d", 0, 0.5, 0.5], ["O", "4i", 0.2522, 0, 0.7199], ["O", "8j", 0.2344, 0.3392, 0.722]]}}, "notes_on_the_results": {"notes": ["Through its 6 O, each Na shares edges with 6 Na, 4 Tl and 2 In, and corners with 4 Tl and 2 In. Through its 6 O, Tl shares edges with 6 Na, 3 Tl and 3 In, and corners with 6 Na. Through its 6 O, In shares edges with 6 Na and 6 Tl, and corners with 6 Na.", "No moments survive from a start with parallel spins.", "The band gap is indirect, from the zone-boundary point k = (0, 0, 0.5) to Γ. The least direct gap lies at Γ. Here k is in the reciprocal axes of the conventional cell."]}, "run_times": {"relaxation_and_ground_state": ["The learned potential PET-MAD, first guess at the structure, which DFT may not use (12 atoms): 13 s on 4 vCPUs (AMD EPYC).", "Our DFT code, r²SCAN single point, 3 runs (12 atoms): from 6 s (36 k-points) to 26 s (256 k-points) on 4 vCPUs (Intel Xeon), summing to 44 s.", "Our DFT code, r²SCAN relaxation (12 atoms, 63 k-points, 5 steps): 16 s on 4 vCPUs (Intel Xeon).", "Our DFT code, r²SCAN single point with band energies (12 atoms, 63 k-points, bands at 136 k-points): 9 s on 16 vCPUs (Intel Xeon).", "Our DFT code, r²SCAN single point with band energies (12 atoms, 63 k-points, bands at 20 k-points): 10 s on 4 vCPUs (Intel Xeon).", "Our DFT code, r²SCAN+SOC single point with band energies (12 atoms, 36 k-points, bands at 11 k-points): 9 s on 16 vCPUs (Intel Xeon).", "Together these used 10 vCPU-minutes."]}}